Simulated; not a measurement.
{"formula": "K4OsO6", "space_group": "R-3c", "property": "core-level shift in X-ray photoemission", "of": {"line": "K 2p", "reference": "potassium, in space group 229"}, "method": {"name": "r²SCAN without spin–orbit coupling, with a core electron taken out of one atom in a supercell of 44 atoms, and the valence electrons relaxed (ΔSCF). Our own script subtracts the reference crystal's result", "program": "VASP 6.6.1, with our DFT code and pydefect 0.10.1 for a charged supercell's images", "known_error": "In our tests on 16 lines of oxides with a gap, 11 shifts were 0.4 to 1.5 eV above the measured ones, by 1.1 on average, and the others, which were Ti's and those of the narrow-gap Bi₂O₂Se, were up to 0.8 below them."}, "notes": ["The hole leaves the supercell charged. The screening part includes a correction of +0.71 eV for its periodic images, with the electrons' permittivity of 3.2 to 3.3 that our DFT code gives in r²SCAN.", "Counted from the valence band's top, as the known error's measurements of such crystals are too, a shift tells as much of that top as of the atom's charge. Counted from the Fermi level, as most spectra are, the line would lie higher by up to that top's real distance from the conduction band. The top is r²SCAN's, whose error differs between kinds of state, so a small shift between two crystals with unlike tops may be the functional's.", "The sites of K are numbered as the structure lists them, and a value without a site is the mean over its atoms.", "A positive shift is a higher binding energy than the reference's. The initial-state part is from the level's depth in the ground state, and the screening part is positive where the hole is screened less well than in the reference. Satellites, vibrations and surfaces are left out.", "The level's depth is from the crystal's own cell, and the screening part from two runs of the supercell with the same settings, with the hole and without. There the hole's atom is a species of its own, and the others may have softer PAW files.", "The reference was calculated at its measured structure.", "The remaining notes are on the crystal's structure and ground state.", "The gap in r²SCAN is typically 20 to 30% too narrow, by our tests.", "With spin–orbit coupling a gap in r²SCAN is usually too narrow, so it needn't be nearer the real one than the gap without."], "values": {"binding_energy_from_the_valence_band_top_eV": 291.33, "binding_energy_shift_eV": -3.27, "initial_state_part_eV": -4.55, "screening_part_eV": 1.28, "binding_energy_from_the_valence_band_top_by_site_eV": {"K1": 291.18, "K2": 291.38}, "binding_energy_shift_by_site_eV": {"K1": -3.42, "K2": -3.22}, "initial_state_part_by_site_eV": {"K1": -4.58, "K2": -4.54}, "screening_part_by_site_eV": {"K1": 1.17, "K2": 1.32}, "counted_from": "the valence band's top", "reference_counted_from": "the Fermi level"}, "structure": {"cell": {"a": 10.046, "c": 12.797}, "sites": [["K", "6a", 0, 0, 0.25], ["K", "18e", 0.3563, 0, 0.25], ["Os", "6b", 0, 0, 0], ["O", "36f", 0.0178, 0.1589, 0.4159]], "relaxed_in": "r²SCAN", "starting_structure": "a calculated one from the Alexandria database"}, "ground_state": {"method": "r²SCAN", "program": "our DFT code", "energy_above_hull_meV_per_atom": 0, "magnetic_order": "none"}, "run_times": {"this_property": ["Our DFT code, r²SCAN DFPT permittivity and Born charges with their ground state (22 atoms, 54 k-points, further k-points of its own for the field's response): 48 s on 4 vCPUs (Intel Xeon 6975P-C).", "pydefect, image-charge correction: 2 s on 4 vCPUs (AMD EPYC).", "Its runs, timed or not, include those on its reference."]}}